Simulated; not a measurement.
{"formula": "ZrSiO4", "space_group": "I4_1/amd", "property": "a dopant's or impurity's charge states, levels and formation energy", "of": {"defect": "Pt on Zr's site"}, "series": ["Guests on Zr's site in ZrSiO4 (I4_1/amd)", "Pt on Zr's site in different crystals"], "results": {"r²SCAN": {"method": {"name": "r²SCAN supercell at one k-point, searched from several starting structures in PBEsol, corrected for its size, and set against HSE06's band edges", "program": "VASP 6.6.1 for the supercells and the alignment of the band edges, and our DFT code for the host's permittivities, gap in HSE06 and competing phases, with our own scripts for the search, the relaxations and the size correction", "known_error": "As it's run here, against 33 measured levels of 4d and 5d metals on a site (21 in Si or Ge), this method was 0.18 eV off on average, or 14% of the gap (35% at worst), and mostly too high, where guessing mid-gap is 26% off. Any that it didn't find in the gap (5) count as at its edge. That passed our mark. The tests of the method as it's run here weren't blind: the calculation, and our rules for which values count, were refined after results on those cases had been seen, though nothing was fitted to them. Formation energies were checked only for 8 interstitial 3d metals in Si, and were 0.43 eV (16%) from measured ones on average, and mostly too low.", "formation_energies": "They are VASP's, and aren't shifted to our DFT code's, since no repeat in that code gave one. Only one of the host's elements is set by our DFT code's formation energy of the host. VASP's PAW files here are lighter, and on 247 binary compounds such files' formation energies differed from our DFT code's by 2% on average, but by up to 0.6 eV an ion in oxides."}, "values": {"stable_charges": null, "transition_levels": null, "formation_energy_with_fermi_level_at_valence_band_top_eV": null, "formation_energy_with_fermi_level_in_mid_gap_eV": null}}, "HSE06": {"method": {"name": "HSE06 supercell at one k-point, with the atoms relaxed from where r²SCAN left them after a search in PBEsol, and also from where the other hybrid did, and corrected for its size", "program": "Our DFT code, after the semilocal runs in VASP 6.6.1, with our own scripts for the search, the relaxations and the size correction", "known_error": "As it's run here, against 33 measured levels of 4d and 5d metals on a site (21 in Si or Ge), this method was 0.12 eV off on average, or 10% of the gap (32% at worst), and mostly too high, where guessing mid-gap is 26% off. Any that it didn't find in the gap (6) count as at its edge. That passed our mark. The tests of the method as it's run here weren't blind: the calculation, and our rules for which values count, were refined after results on those cases had been seen, though nothing was fitted to them."}, "values": {"stable_charges": null, "transition_levels": null}}, "DD-RSH-CAM": {"method": {"name": "DD-RSH-CAM supercell at one k-point, with the atoms relaxed from where r²SCAN left them after a search in PBEsol, and also from where the other hybrid did, and corrected for its size", "program": "Our DFT code, after the semilocal runs in VASP 6.6.1, with our own scripts for the search, the relaxations and the size correction", "known_error": "As it's run here, against 31 measured levels of 4d and 5d metals on a site (21 in Si or Ge), this method was 0.17 eV off on average, or 13% of the gap (32% at worst), and mostly too high, where guessing mid-gap is 25% off. Any that it didn't find in the gap (6) count as at its edge. That passed our mark. It gave no value for 2 more. The tests of the method as it's run here weren't blind: the calculation, and our rules for which values count, were refined after results on those cases had been seen, though nothing was fitted to them."}, "values": {"stable_charges": null, "transition_levels": null}}}, "agreement": "No functional gave this defect settled charges or levels, so there are none to compare. At a charge of +2 the two hybrids ended in different structures. Each tried the other's only where its notes say so, and no value of r²SCAN's comes from either.", "explaining_quantities": {"about": "These are for the first supercell, and the charges that came out stable, except those whose energy is only an estimate. Each functional relaxes from the last one's structure, and stops once it's predicted to gain under 8 meV more (16 in r²SCAN, after its first step), so distances may be a few hundredths of an Å off its own minimum, or still the last one's. One k-point can split bonds that should be equal, by as much as 6% for a soft centre in a narrow gap, and so a splitting of that size doesn't show a real distortion. A guest's move off its site may be false too. Orbitals are Kohn–Sham ones at the supercell's one k-point, which misses the band edges, and count from that functional's own valence-band top with no correction for the cell's charge, so they aren't transition levels. The nearest atoms needn't all be bonded.", "host_band_edges_on_r²SCAN's_structure_with_the_mean_potentials_aligned": {"r²SCAN": {"valence_band_top_eV": 0.0, "conduction_band_bottom_eV": 5.23}, "HSE06": {"valence_band_top_eV": -0.82, "conduction_band_bottom_eV": 5.63}}, "r²SCAN": {"moments_and_shares": "within VASP's atomic spheres", "nearest_atoms_of_the_replaced_atom_Å": {"O": [2.13, 2.13, 2.13, 2.13, 2.28, 2.28, 2.28, 2.28]}, "by_charge": {"+1": {"is_settled": false, "nearest_atoms_Å": {"O": [1.99, 1.99, 2.02, 2.04, 2.15, 2.15, 2.83], "Si": [2.67]}, "guest_off_its_site_Å": 0.44, "largest_move_of_a_host_atom_Å": 0.22, "percent_of_the_trapped_carrier_on_the_guest": 5}, "0": {"is_settled": false, "nearest_atoms_Å": {"O": [1.99, 1.99, 2.02, 2.03, 2.17, 2.17, 2.88], "Si": [2.67]}, "guest_off_its_site_Å": 0.45, "largest_move_of_a_host_atom_Å": 0.21, "the_cell's_moment_μB": 0, "highest_filled_orbital": {"eV": 0.28, "percent_on_the_guest": 37}, "lowest_empty_orbital": {"eV": 2.32, "percent_on_the_guest": 58}}, "-1": {"is_settled": false, "nearest_atoms_Å": {"O": [2.04, 2.04, 2.11, 2.12, 2.22, 2.36, 2.83], "Si": [2.72]}, "guest_off_its_site_Å": 0.39, "largest_move_of_a_host_atom_Å": 0.31, "the_cell's_moment_μB": 1, "moment_on_the_guest_μB": 0.66, "highest_filled_orbital": {"eV": 1.66, "percent_on_the_guest": 58}, "lowest_empty_orbital": {"eV": 3.17, "percent_on_the_guest": 69}}, "-2": {"is_settled": false, "nearest_atoms_Å": {"O": [2.1, 2.1, 2.1, 2.11, 2.65, 2.65, 2.65, 2.65]}, "guest_off_its_site_Å": 0.01, "largest_move_of_a_host_atom_Å": 0.38, "the_cell's_moment_μB": 0, "highest_filled_orbital": {"eV": 2.85, "percent_on_the_guest": 79}, "lowest_empty_orbital": {"eV": 4.12, "percent_on_the_guest": 70}}, "-3": {"is_settled": false, "nearest_atoms_Å": {"O": [2.13, 2.13, 2.21, 2.33, 2.57, 2.8, 2.96], "Si": [2.43]}, "guest_off_its_site_Å": 0.57, "largest_move_of_a_host_atom_Å": 1.08, "the_cell's_moment_μB": 1, "moment_on_the_guest_μB": 0.77, "highest_filled_orbital": {"eV": 3.21, "percent_on_the_guest": 67}, "lowest_empty_orbital": {"eV": 4.86, "percent_on_the_guest": 72}}, "-4": {"is_settled": false, "nearest_atoms_Å": {"O": [2.07, 2.07, 2.37, 2.68, 2.72, 2.74], "Si": [2.28], "Zr": [2.87]}, "guest_off_its_site_Å": 0.76, "largest_move_of_a_host_atom_Å": 1.22, "the_cell's_moment_μB": 0, "highest_filled_orbital": {"eV": 2.89, "percent_on_the_guest": 68}, "lowest_empty_orbital": {"eV": 5.11, "percent_on_the_guest": 34}}}}, "HSE06": {"moments_and_shares": "Hirshfeld's and Voronoi's, in our DFT code", "nearest_atoms_of_the_replaced_atom_Å": {"O": [2.14, 2.14, 2.14, 2.14, 2.27, 2.27, 2.27, 2.27]}, "by_charge": {"+2": {"is_settled": false, "nearest_atoms_Å": {"O": [1.95, 1.95, 1.96, 1.96, 2.12, 2.12, 2.88], "Si": [2.66]}, "guest_off_its_site_Å": 0.46, "largest_move_of_a_host_atom_Å": 0.21, "the_cell's_moment_μB": 2, "moment_on_the_guest_μB": 0.39, "highest_filled_orbital": {"eV": 0.01, "percent_on_the_guest": 0}, "lowest_empty_orbital": {"eV": 0.89, "percent_on_the_guest": 35}}, "+1": {"is_settled": false, "nearest_atoms_Å": {"O": [1.96, 1.96, 2.0, 2.02, 2.15, 2.15, 2.85], "Si": [2.67]}, "guest_off_its_site_Å": 0.44, "largest_move_of_a_host_atom_Å": 0.22, "the_cell's_moment_μB": 1, "moment_on_the_guest_μB": 0.04, "highest_filled_orbital": {"eV": 0.18, "percent_on_the_guest": 26}, "lowest_empty_orbital": {"eV": 1.6, "percent_on_the_guest": 4}}, "0": {"is_settled": false, "nearest_atoms_Å": {"O": [1.96, 1.96, 2.0, 2.0, 2.17, 2.17, 2.89], "Si": [2.66]}, "guest_off_its_site_Å": 0.46, "largest_move_of_a_host_atom_Å": 0.22, "the_cell's_moment_μB": 0, "highest_filled_orbital": {"eV": 0.24, "percent_on_the_guest": 25}, "lowest_empty_orbital": {"eV": 3.82, "percent_on_the_guest": 51}}, "-1": {"is_settled": false, "nearest_atoms_Å": {"O": [2.02, 2.02, 2.07, 2.1, 2.18, 2.43, 2.85], "Si": [2.7]}, "guest_off_its_site_Å": 0.42, "largest_move_of_a_host_atom_Å": 0.31, "the_cell's_moment_μB": 1, "moment_on_the_guest_μB": 0.67, "highest_filled_orbital": {"eV": 1.68, "percent_on_the_guest": 48}, "lowest_empty_orbital": {"eV": 4.62, "percent_on_the_guest": 62}}, "-2": {"is_settled": false, "nearest_atoms_Å": {"O": [2.1, 2.1, 2.11, 2.11, 2.64, 2.64, 2.64, 2.64]}, "guest_off_its_site_Å": 0.0, "largest_move_of_a_host_atom_Å": 0.37, "the_cell's_moment_μB": 0, "highest_filled_orbital": {"eV": 2.75, "percent_on_the_guest": 69}, "lowest_empty_orbital": {"eV": 5.69, "percent_on_the_guest": 62}}, "-3": {"is_settled": false, "nearest_atoms_Å": {"O": [2.22, 2.22, 2.24, 2.28, 2.63, 2.65, 2.69, 2.69]}, "guest_off_its_site_Å": 0.06, "largest_move_of_a_host_atom_Å": 0.44, "the_cell's_moment_μB": 1, "moment_on_the_guest_μB": 0.82, "highest_filled_orbital": {"eV": 4.09, "percent_on_the_guest": 75}, "lowest_empty_orbital": {"eV": 6.43, "percent_on_the_guest": 0}}, "-4": {"is_settled": false, "nearest_atoms_Å": {"O": [2.06, 2.06, 2.38, 2.69, 2.7, 2.76], "Si": [2.29], "Zr": [2.89]}, "guest_off_its_site_Å": 0.73, "largest_move_of_a_host_atom_Å": 1.21, "the_cell's_moment_μB": 0, "highest_filled_orbital": {"eV": 3.19, "percent_on_the_guest": 57}, "lowest_empty_orbital": {"eV": 6.41, "percent_on_the_guest": 10}}}}, "DD-RSH-CAM": {"moments_and_shares": "Hirshfeld's and Voronoi's, in our DFT code", "nearest_atoms_of_the_replaced_atom_Å": {"O": [2.14, 2.14, 2.14, 2.14, 2.27, 2.27, 2.27, 2.27]}, "by_charge": {"+2": {"is_settled": false, "nearest_atoms_Å": {"O": [1.88, 1.98, 2.0, 2.01, 2.02, 2.55, 2.69], "Si": [2.66]}, "guest_off_its_site_Å": 0.51, "largest_move_of_a_host_atom_Å": 0.32, "the_cell's_moment_μB": 2, "moment_on_the_guest_μB": 0.01, "highest_filled_orbital": {"eV": 0.03, "percent_on_the_guest": 21}, "lowest_empty_orbital": {"eV": 3.98, "percent_on_the_guest": 2}}, "+1": {"is_settled": false, "nearest_atoms_Å": {"O": [1.94, 1.94, 2.0, 2.02, 2.18, 2.18, 2.86], "Si": [2.64]}, "guest_off_its_site_Å": 0.48, "largest_move_of_a_host_atom_Å": 0.25, "the_cell's_moment_μB": 1, "moment_on_the_guest_μB": 0.01, "highest_filled_orbital": {"eV": 0.07, "percent_on_the_guest": 14}, "lowest_empty_orbital": {"eV": 4.04, "percent_on_the_guest": 2}}, "0": {"is_settled": false, "nearest_atoms_Å": {"O": [1.94, 1.94, 2.0, 2.0, 2.2, 2.2, 2.91], "Si": [2.64]}, "guest_off_its_site_Å": 0.49, "largest_move_of_a_host_atom_Å": 0.22, "the_cell's_moment_μB": 0, "highest_filled_orbital": {"eV": 0.18, "percent_on_the_guest": 1}, "lowest_empty_orbital": {"eV": 5.38, "percent_on_the_guest": 52}}, "-1": {"is_settled": false, "nearest_atoms_Å": {"O": [2.03, 2.04, 2.05, 2.1, 2.17, 2.51, 2.85], "Si": [2.7]}, "guest_off_its_site_Å": 0.43, "largest_move_of_a_host_atom_Å": 0.33, "the_cell's_moment_μB": 1, "moment_on_the_guest_μB": 0.7, "highest_filled_orbital": {"eV": 1.41, "percent_on_the_guest": 45}, "lowest_empty_orbital": {"eV": 6.35, "percent_on_the_guest": 64}}, "-2": {"is_settled": false, "nearest_atoms_Å": {"O": [2.12, 2.12, 2.12, 2.13, 2.63, 2.63, 2.63, 2.63]}, "guest_off_its_site_Å": 0.01, "largest_move_of_a_host_atom_Å": 0.37, "the_cell's_moment_μB": 0, "highest_filled_orbital": {"eV": 2.68, "percent_on_the_guest": 68}, "lowest_empty_orbital": {"eV": 7.3, "percent_on_the_guest": 64}}, "-3": {"is_settled": false, "nearest_atoms_Å": {"O": [2.27, 2.27, 2.27, 2.27, 2.65, 2.65, 2.65, 2.65]}, "guest_off_its_site_Å": 0.0, "largest_move_of_a_host_atom_Å": 0.39, "the_cell's_moment_μB": 1, "moment_on_the_guest_μB": 0.85, "highest_filled_orbital": {"eV": 4.32, "percent_on_the_guest": 77}, "lowest_empty_orbital": {"eV": 7.94, "percent_on_the_guest": 0}}, "-4": {"is_settled": false, "nearest_atoms_Å": {"O": [2.09, 2.09, 2.41, 2.66, 2.72, 2.76], "Si": [2.32], "Zr": [2.91]}, "guest_off_its_site_Å": 0.71, "largest_move_of_a_host_atom_Å": 1.2, "the_cell's_moment_μB": 0, "highest_filled_orbital": {"eV": 3.61, "percent_on_the_guest": 57}, "lowest_empty_orbital": {"eV": 7.94, "percent_on_the_guest": 6}}}}}, "structure": {"host": {"relaxed_in": "r²SCAN", "relaxed_by": "our DFT code", "origin_choice": 2, "cell": {"a": 6.623, "c": 5.988}, "sites": [["Zr", "4a", 0, 0.75, 0.125], ["Si", "4b", 0, 0.25, 0.375], ["O", "16h", 0, 0.066, 0.1958]], "starting_structure": "a measured one from the Crystallography Open Database"}, "defect_in_r²SCAN": {"supercell_vectors_Å": [[6.623, -6.623, 5.988], [6.623, 6.623, 5.988], [-6.623, -6.623, 5.988]], "the_16_nearest_atoms_from_the_guest_by_charge_Å": {"+1, not settled": [["O", 1.23, 0.01, 1.56], ["O", -1.23, 0.01, 1.56], ["O", 0.0, -2.02, 0.0], ["O", 0.0, 2.04, -0.04], ["O", 1.98, 0.01, -0.85], ["O", -1.98, 0.01, -0.84], ["Si", 0.0, 0.0, 2.67], ["O", 0.0, -1.31, -2.5], ["O", -0.01, 1.29, -2.57], ["Si", 0.0, -3.26, 1.08], ["Si", 0.0, 3.27, 1.06], ["Si", 0.0, -0.09, -3.49], ["Zr", -3.37, 0.0, 1.05], ["Zr", 3.37, 0.0, 1.05], ["Si", -3.2, 0.0, -1.93], ["Si", 3.2, 0.0, -1.93]], "0, not settled": [["O", 1.23, 0.0, 1.56], ["O", -1.23, 0.0, 1.56], ["O", 0.0, -2.02, -0.01], ["O", 0.0, 2.03, -0.01], ["O", 2.0, 0.0, -0.85], ["O", -2.0, 0.0, -0.85], ["Si", 0.0, 0.0, 2.67], ["O", 0.0, -1.32, -2.55], ["O", 0.0, 1.33, -2.56], ["Si", 0.0, 0.0, -3.44], ["Si", 0.0, -3.27, 1.06], ["Si", 0.0, 3.28, 1.06], ["Zr", 3.37, 0.0, 1.03], ["Zr", -3.37, 0.0, 1.03], ["Si", 3.21, 0.0, -1.94], ["Si", -3.21, 0.0, -1.94]], "-1, not settled": [["O", 0.04, -2.04, 0.03], ["O", 0.04, 2.04, 0.03], ["O", 1.32, 0.0, 1.64], ["O", -1.98, 0.0, -0.76], ["O", -1.26, 0.0, 1.82], ["O", 2.24, 0.0, -0.75], ["Si", 0.09, 0.0, 2.72], ["O", 0.09, -1.33, -2.5], ["O", 0.09, 1.33, -2.5], ["Si", 0.1, 0.0, -3.37], ["Zr", -3.25, 0.0, 1.14], ["Si", 0.08, -3.26, 1.12], ["Si", 0.08, 3.26, 1.12], ["Zr", 3.41, 0.0, 1.09], ["Si", -3.16, 0.0, -1.87], ["Zr", 0.09, -3.25, -1.9]], "-2, not settled": [["O", -2.08, 0.0, -0.3], ["O", 2.08, 0.0, -0.3], ["O", 0.0, -2.08, 0.31], ["O", 0.0, 2.09, 0.31], ["O", 0.0, -1.38, -2.26], ["O", 0.0, 1.39, -2.26], ["O", -1.38, 0.0, 2.27], ["O", 1.38, 0.0, 2.27], ["Si", 0.0, 0.0, -3.05], ["Si", 0.0, 0.0, 3.06], ["Si", -3.24, 0.0, -1.45], ["Si", 3.24, 0.0, -1.45], ["Si", 0.0, -3.24, 1.46], ["Si", 0.0, 3.24, 1.46], ["Zr", 0.0, -3.28, -1.53], ["Zr", -3.28, 0.0, 1.53]], "-3, not settled": [["O", -2.12, -0.12, 0.11], ["O", 2.12, -0.12, 0.11], ["O", 0.0, 2.03, 0.87], ["O", 0.0, -1.59, -1.7], ["Si", 0.0, -0.09, -2.43], ["O", 0.0, -2.41, 0.9], ["O", 0.0, 1.57, -2.32], ["O", -1.31, -0.17, 2.64], ["O", 1.31, -0.17, 2.64], ["Zr", 0.0, 3.14, -0.97], ["Si", -3.32, -0.17, -0.96], ["Si", 3.32, -0.17, -0.96], ["Si", 0.0, -0.19, 3.54], ["Zr", 0.0, -3.46, -0.94], ["Si", 0.0, 3.14, 2.04], ["O", -1.24, -0.25, -3.55]], "-4, not settled": [["O", -2.05, -0.15, 0.23], ["O", 2.06, -0.15, 0.23], ["Si", 0.0, -0.28, -2.26], ["O", 0.0, 2.02, 1.24], ["O", 0.0, -2.48, 1.02], ["O", 0.0, -1.94, -1.92], ["O", 0.0, 1.48, -2.31], ["Zr", 0.0, 2.77, -0.71], ["O", -1.31, -0.28, 2.8], ["O", 1.31, -0.28, 2.8], ["Si", -3.28, -0.25, -0.81], ["Si", 3.29, -0.25, -0.81], ["O", -1.25, -0.33, -3.42], ["O", 1.25, -0.33, -3.42], ["Zr", 0.0, -3.56, -0.81], ["O", -2.08, 3.01, -0.37]]}}}, "notes": {"on all the methods": ["Charges from +2 to −4 were calculated, in a supercell of 96 atoms whose images lie 11.1 Å apart. There, at one mean-value k-point, away from Γ, VASP relaxed 33 defect structures with PBEsol, and then, with r²SCAN, the best at each charge that the defect held. A relaxation stops, often at its first step in the second functional, once it is predicted to gain under 4 meV more in the first or 8 meV in the second (16 after its first step), and that gain is counted. One that runs out of steps may have up to 50 meV left. The size correction (after Kumagai and Oba) uses a static permittivity of 11.9 to 12.6 by axis.", "An electron that might trap itself beside it wasn't sought.", "Only the nearest neighbours are listed, so longer bonds may be left out.", "Every value leaves out spin–orbit coupling, which in r²SCAN hardly changes the host's gap. It is strong in the 5d shell of Pt, so any level or spin that involves that shell is less sure.", "The host was relaxed with its symmetry kept. On a coarser k-mesh that both codes took, VASP's gap with the supercell's PAW files differs from our DFT code's in HSE06 by +0.007 eV (+0.1%), and in DD-RSH-CAM by +0.024 eV (+0.3%).", "DD-RSH-CAM's share of exact exchange comes from the electronic permittivity in r²SCAN, and wasn't made self-consistent. Fitted to the screening in the random-phase approximation on r²SCAN's bands, its inverse range is 1.47 Å⁻¹.", "The search can miss a lower structure. In the quickest 59 settled defects of a random sample, twelve further random starting structures at each charge that they held lowered the least energy at some Fermi level by over 0.1 eV in 8, in r²SCAN's first supercell, and by up to 1.3 eV (26% of that gap). This record's search had no such random structures.", "To scale any error here, 0.1 eV is 1.6% of this crystal's gap in HSE06. The tests and other runs of ours that the methods' notes cite mostly used earlier builds of the programs."], "on r²SCAN": ["The band edges are HSE06's, by our DFT code, 6.4 eV apart, with the top placed by VASP. Aligned by the mean electrostatic potential, HSE06's valence-band top lies 0.82 eV below r²SCAN's, and its conduction-band bottom 0.40 eV above r²SCAN's, whose gap is 5.23 eV with the supercell's settings. Unless it is said below, a deep level stays put while those edges move, so its depth changes by that edge's shift.", "The defect's levels aren't settled, since at a charge of −4 a run didn't finish or didn't settle.", "The study goes on without counting those runs of the defect, so none of the numbers below is settled. As the Fermi level rises through the gap, the defect's charge goes from +1 to 0, then −1, then −2, then −3, then −4. (+1/0) lies 1.06 eV above the valence-band top and 5.38 eV below the conduction-band bottom: its hole traps itself on a single O (one with 1 Si and 1 Zr neighbours). That comes from the closed shell's own orbital, counted from the band edge, which avoids the self-interaction that spreads such a carrier. This level moves with that edge, so HSE06's shift is no part of its depth. This study doesn't try the perfect crystal, which may trap a hole as deeply by itself. (0/−1) lies 2.90 eV above the valence-band top and 3.55 eV below the conduction-band bottom. (−1/−2) lies 4.08 eV above the valence-band top and 2.37 eV below the conduction-band bottom. (−2/−3) lies 5.47 eV above the valence-band top and 0.97 eV below the conduction-band bottom. (−3/−4) lies 5.58 eV above the valence-band top and 0.86 eV below the conduction-band bottom.", "At a charge of 0, it has 6 O at 1.99 to 2.17 Å, where Zr had 8 O at 2.14 to 2.27 Å (of which 2 O are now 2.88 Å away), and lies 0.5 Å off the site. At a charge of −1, with one unpaired electron and 69% of the atoms' spin on one Pt, it has 6 O at 2.04 to 2.36 Å, where Zr had 8 O at 2.14 to 2.27 Å (of which 2 O are now 2.83 Å away), and lies 0.4 Å off the site. At a charge of −2, it has 4 O at 2.10 Å, where Zr had 8 O at 2.14 to 2.27 Å (of which 4 O are now 2.65 Å away). At a charge of −3, with one unpaired electron and 75% of the atoms' spin on one Pt, it has 5 O at 2.13 to 2.57 Å and 1 Si at 2.43 Å, where Zr had 8 O at 2.14 to 2.27 Å (of which 3 O are now 2.80 to 2.96 Å away), and lies 0.6 Å off the site, and one O atom has moved 1.1 Å away from the defect's site. At a charge of −4, it has 3 O at 2.07 to 2.37 Å and 1 Si at 2.28 Å, where Zr had 8 O at 2.14 to 2.27 Å (of which 5 O are now 2.68 to 3.10 Å away), and lies 0.8 Å off the site, and one O atom has moved 1.2 Å away from the defect's site. At a charge of +1 the defect has the trapped hole. 69% of its orbital is on one O. The O's bond to Si, of 1.59 Å, lengthens by 0.06 Å, and its bond to Zr, of 2.01 Å, lengthens by 0.19 Å.", "Formation energy, not settled: 3.46 eV with the Fermi level in mid-gap (2.72 eV at the valence-band top and −3.97 eV at the conduction-band bottom), under the conditions of growth that favour the defect most, with chemical potentials, counted from the elements at 0 K, of 0.00 eV for Pt and −9.29 eV for Zr, in equilibrium with O₂ gas at 1000 K and 1 bar, elemental Pt and solid SiO₂ from the Materials Project. Where the energy is below zero, the defect would form until it had moved the Fermi level.", "At a charge of 0 the defect can capture an electron from the conduction-band bottom, which frees 3.55 eV. Its luminescence isn't settled, since its levels aren't, so these numbers are only for information. The atoms then move, by 2.4 amu^½ Å in mass-weighted distance, and give 1.27 eV to phonons, so the emission peaks at 2.27 eV. Of that relaxation, 0.35 eV is the correction for the cell's size, mostly for the ions' polarisation beyond it. The motion and its forces are only those within the cell. By the forces that set off that motion, the phonons' mean energy is 79 meV, and so the Huang–Rhys factor is 16. That makes the band 0.75 eV wide at half its height in the cold, and 0.78 eV at 300 K. The two states' parabolas cross 1.0 eV up, which is the classical barrier to capture without light. Any error in HSE06's gap passes into these energies.", "At a charge of −4 at least one starting structure didn't settle, or moved atoms too far out for this cell, and is left out. Where Pt has a partly filled d or f shell, its levels are less sure, since r²SCAN misplaces such a shell.", "The chemical potentials rest on energies at 0 K in r²SCAN, by our DFT code, of the elements, the host and any competing phases, each relaxed within its symmetry and searched for lower magnetic states in small cells. Those phases were picked from lists of known and predicted crystals by earlier calculations and learned potentials' estimates, so one may have been missed. Unmeasured cells that seem to be only the host with a little of the guest weren't counted."], "on HSE06": ["The defect's levels aren't settled, since at a charge of −4 a run didn't finish or didn't settle. The study goes on without counting those runs of the defect, so none of the numbers below is settled.", "Our DFT code then relaxed the perfect cell and ten of the defect's structures in HSE06, on the same lattice. The perfect cell's atoms moved by up to 0.01 Å, which gained 0.01 eV, and the defect's structures were given the same moves beforehand. The valence-band top and the gap of 6.46 eV are HSE06's by our DFT code for the crystal's own cell, whose atoms were relaxed likewise, but on a k-mesh and with its symmetry kept. That widened the gap by 0.01 eV.", "At each structure's end our DFT code searched for a lower electronic state, with the net spin free. The atoms were held in that search, so it can miss a state that is lower only once they have moved. For the states that count it found none more than 0.03 eV lower.", "At a charge of +2 the defect was also relaxed from the structure and spin that it has in DD-RSH-CAM, which gave no clearly lower state that it holds tightly.", "As the Fermi level rises through the gap, the defect's charge goes from +2 to +1, then 0, then −1, then −2, then −3, then −4. (+2/+1) lies 0.03 eV above the valence-band top and 6.43 eV below the conduction-band bottom. (+1/0) lies 0.65 eV above the valence-band top and 5.81 eV below the conduction-band bottom. (0/−1) lies 2.79 eV above the valence-band top and 3.67 eV below the conduction-band bottom. (−1/−2) lies 3.96 eV above the valence-band top and 2.50 eV below the conduction-band bottom. (−2/−3) lies 5.42 eV above the valence-band top and 1.04 eV below the conduction-band bottom. (−3/−4) lies 5.90 eV above the valence-band top and 0.56 eV below the conduction-band bottom.", "Counting from the valence-band top, the study from r²SCAN's energies, in HSE06's gap of 6.45 eV on r²SCAN's structure, has (+1/0) at 1.06 eV; (0/−1) at 2.90 eV; (−1/−2) at 4.08 eV; (−2/−3) at 5.47 eV; (−3/−4) at 5.58 eV. That study's energy at a charge of +1 isn't plain r²SCAN's, whose self-interaction tends to spread a carrier. The trapped hole's energy is taken from its orbital, as calculated in the same structure without that carrier.", "At a charge of 0, it has 6 O at 1.96 to 2.17 Å, where Zr had 8 O at 2.14 to 2.27 Å (of which 2 O are now 2.89 Å away), and lies 0.5 Å off the site. At a charge of +1, with one unpaired electron and 71% of the atoms' spin on one O, it has 6 O at 1.96 to 2.15 Å, where Zr had 8 O at 2.14 to 2.27 Å (of which 2 O are now 2.86 Å away), and lies 0.4 Å off the site. At a charge of −1, with one unpaired electron and 67% of the atoms' spin on one Pt, it has 6 O at 2.02 to 2.43 Å, where Zr had 8 O at 2.14 to 2.27 Å (of which 2 O are now 2.85 Å away), and lies 0.4 Å off the site. At a charge of +2, with two unpaired electrons and 58% of the atoms' spin on two O and one Pt, it has 6 O at 1.95 to 2.12 Å, where Zr had 8 O at 2.14 to 2.27 Å (of which 2 O are now 2.88 Å away), and lies 0.5 Å off the site. At a charge of −2, it has 4 O at 2.10 Å, where Zr had 8 O at 2.14 to 2.27 Å (of which 4 O are now 2.64 Å away).", "The defect's own relaxation in HSE06 gained 0.13 eV at +2, 0.03 eV at +1, 0.03 eV at 0, 0.03 eV at −1, 0.01 eV at −2, 0.35 eV at −3 and 0.03 eV at −4. With self-interaction taken out, the study in r²SCAN traps a hole 1.06 eV from the valence-band top, at a charge of +1. Methods can differ by half an eV or more on such a carrier, even on one structure.", "At a charge of 0 the defect can capture an electron from the conduction-band bottom, which frees 3.67 eV. Its luminescence isn't settled, since its levels aren't, so these numbers are only for information. The atoms then move, by 2.7 amu^½ Å in mass-weighted distance, and give 1.47 eV to phonons, so the emission peaks at 2.20 eV. Of that relaxation, 0.36 eV is the correction for the cell's size, mostly for the ions' polarisation beyond it. The motion and its forces are only those within the cell. By the forces that set off that motion, the phonons' mean energy is 83 meV, and so the Huang–Rhys factor is 18. That makes the band 0.82 eV wide at half its height in the cold, and 0.85 eV at 300 K. The two states' parabolas cross 0.83 eV up, which is the classical barrier to capture without light. Any error in HSE06's gap passes into these energies.", "At a charge of −4 at least one starting structure didn't settle, or moved atoms too far out for this cell, and is left out. Where Pt has a partly filled d or f shell, its levels are less sure, since its starting structures and spins come from semilocal functionals, and a hybrid too can misplace such a shell. That near the valence-band top, and at so high a charge, (+2/+1) may not lie in the gap at all, given the error of the correction for the cell's size."], "on DD-RSH-CAM": ["The defect's levels aren't settled, since at a charge of −4 a run didn't finish or didn't settle. The study goes on without counting those runs of the defect, so none of the numbers below is settled.", "Our DFT code then relaxed the perfect cell and ten of the defect's structures in DD-RSH-CAM, on the same lattice. The perfect cell's atoms moved by up to 0.01 Å, which gained 0.12 eV, and the defect's structures were given the same moves beforehand. The valence-band top and the gap of 8.00 eV are DD-RSH-CAM's by our DFT code for the crystal's own cell, whose atoms were relaxed likewise, but on a k-mesh and with its symmetry kept. That narrowed the gap by 0.01 eV. DD-RSH-CAM's share of exact exchange falls from 100% at short range to 26% at long range, which is the inverse of the crystal's electronic permittivity, and is half way between at 0.3 Å. Where a band edge is made of d levels whose shell isn't full, DD-RSH-CAM's gap can be far too wide: by 1 to 3 eV in the monoxides from MnO to NiO (Liu et al., 2020, J. Phys.: Condens. Matter 32, 015502). In our tests it is 0.7 eV too wide in TiO₂, whose shell is empty, and in LiCoO₂, whose cobalt has no moment, it is 6.5 eV where HSE06 gives 4.2.", "At each structure's end our DFT code searched for a lower electronic state, with the net spin free. The atoms were held in that search, so it can miss a state that is lower only once they have moved. For the states that count it found none more than 0.03 eV lower.", "At a charge of +2 the defect was also relaxed from the structure and spin that it has in HSE06, which gave no clearly lower state that it holds tightly.", "As the Fermi level rises through the gap, the defect's charge goes from +2 to +1, then 0, then −1, then −2, then −3, then −4. (+2/+1) lies 1.33 eV above the valence-band top and 6.67 eV below the conduction-band bottom. (+1/0) lies 1.82 eV above the valence-band top and 6.18 eV below the conduction-band bottom. (0/−1) lies 3.44 eV above the valence-band top and 4.56 eV below the conduction-band bottom. (−1/−2) lies 4.92 eV above the valence-band top and 3.08 eV below the conduction-band bottom. (−2/−3) lies 6.04 eV above the valence-band top and 1.96 eV below the conduction-band bottom. (−3/−4) lies 7.62 eV above the valence-band top and 0.38 eV below the conduction-band bottom.", "Counting from the valence-band top, the study from r²SCAN's energies, in HSE06's gap of 6.4 eV, has (+1/0) at 1.06 eV; (0/−1) at 2.90 eV; (−1/−2) at 4.08 eV; (−2/−3) at 5.47 eV; (−3/−4) at 5.58 eV. That puts (+1/0) 5.38 eV, (0/−1) 3.55 eV, (−1/−2) 2.37 eV, (−2/−3) 0.97 eV and (−3/−4) 0.86 eV below HSE06's conduction-band bottom. That study's energy at a charge of +1 isn't plain r²SCAN's, whose self-interaction tends to spread a carrier. The trapped hole's energy is taken from its orbital, as calculated in the same structure without that carrier.", "At a charge of 0, it has 6 O at 1.94 to 2.20 Å, where Zr had 8 O at 2.15 to 2.26 Å (of which 2 O are now 2.91 Å away), and lies 0.5 Å off the site. At a charge of +1, with one unpaired electron and 82% of the atoms' spin on one O, it has 6 O at 1.94 to 2.18 Å, where Zr had 8 O at 2.15 to 2.26 Å (of which 2 O are now 2.86 to 2.93 Å away), and lies 0.5 Å off the site. At a charge of −1, with one unpaired electron and 71% of the atoms' spin on one Pt, it has 5 O at 2.03 to 2.17 Å, where Zr had 8 O at 2.15 to 2.26 Å (of which 3 O are now 2.51 to 2.86 Å away), and lies 0.4 Å off the site. At a charge of +2, with two unpaired electrons and 84% of the atoms' spin on two O, it has 5 O at 1.88 to 2.02 Å, where Zr had 8 O at 2.15 to 2.26 Å (of which 3 O are now 2.55 to 2.98 Å away), and lies 0.5 Å off the site. At a charge of −2, it has 4 O at 2.12 Å, where Zr had 8 O at 2.15 to 2.26 Å (of which 4 O are now 2.63 Å away).", "The defect's own relaxation in DD-RSH-CAM gained 1.34 eV at +2, 0.12 eV at +1, 0.08 eV at 0, 0.09 eV at −1, 0.03 eV at −2, 0.79 eV at −3 and 0.12 eV at −4. With self-interaction taken out, the study in r²SCAN traps a hole 1.06 eV from the valence-band top, at a charge of +1. Methods can differ by half an eV or more on such a carrier, even on one structure.", "At a charge of 0 the defect can capture an electron from the conduction-band bottom, which frees 4.56 eV. Its luminescence isn't settled, since its levels aren't, so these numbers are only for information. The atoms then move, by 3.2 amu^½ Å in mass-weighted distance, and give 1.58 eV to phonons, so the emission peaks at 2.99 eV. Of that relaxation, 0.37 eV is the correction for the cell's size, mostly for the ions' polarisation beyond it. The motion and its forces are only those within the cell. By the forces that set off that motion, the phonons' mean energy is 83 meV, and so the Huang–Rhys factor is 19. That makes the band 0.85 eV wide at half its height in the cold, and 0.89 eV at 300 K. The two states' parabolas cross 1.4 eV up, which is the classical barrier to capture without light. Any error in DD-RSH-CAM's gap passes into these energies.", "At a charge of −4 at least one starting structure didn't settle, or moved atoms too far out for this cell, and is left out. Where Pt has a partly filled d or f shell, its levels are less sure, since its starting structures and spins come from semilocal functionals, and a hybrid too can misplace such a shell."]}, "run_times": ["HSE06 single point, with a search for lower states, in our DFT code, 2 runs (96 atoms): 385 to 573 s each on 8 vCPUs (AMD EPYC).", "HSE06 relaxation, with a search for lower states, in our DFT code, 13 runs (96 atoms): 219 to 2,723 s each on 8 vCPUs (AMD EPYC, Intel Xeon).", "HSE06 band edges of the host in our DFT code (12 atoms): 14 s on 16 vCPUs (AMD EPYC).", "HSE06 relaxation of the host's own cell in our DFT code (12 atoms): 37 s on 8 vCPUs (Intel Xeon).", "HSE06 band edges of the host in our DFT code (12 atoms): 145 s on 8 vCPUs (Intel Xeon).", "DD-RSH-CAM single point, with a search for lower states, in our DFT code, 2 runs (96 atoms): 680 to 2,008 s each on 8 vCPUs (AMD EPYC, Intel Xeon).", "DD-RSH-CAM relaxation, with a search for lower states, in our DFT code, 13 runs (96 atoms): 500 to 11,093 s each on 8 vCPUs (AMD EPYC, Intel Xeon).", "DD-RSH-CAM band edges of the host in our DFT code (12 atoms): 18 s on 16 vCPUs (AMD EPYC).", "DD-RSH-CAM relaxation of the host's own cell in our DFT code (12 atoms): 68 s on 8 vCPUs (AMD EPYC).", "DD-RSH-CAM band edges of the host in our DFT code (12 atoms): 216 s on 8 vCPUs (Intel Xeon)."]}